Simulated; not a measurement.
{"formula": "Al11O15N", "space_group": "P1", "property": "point defect", "of": {"defect": "Al vacancy", "site": ["Al", "1a", 0.2721, 0.7498, 0.7372]}, "method": {"name": "r²SCAN supercell at one k-point, searched from several starting structures in PBEsol, corrected for its size, and set against HSE06's band edges", "program": "VASP 6.6.1, with our DFT code for the band edges and the permittivity, and pydefect 0.10.1 for the correction"}, "notes": ["At a charge of −1 or above, the vacancy's holes can bond the anions around it in many ways. So further starting structures brought those anions together, or moved one towards the empty site. The most promising new structures, if any, were also relaxed in r²SCAN, and count where it finds them clearly lower. A still lower one isn't ruled out.", "But for a few atoms, the crystal's cell is nearly 2 copies of a smaller one. The smaller cell's bands and phonon branches are folded into this one's zone, so a gap may be direct, or a state or mode lie at Γ, only by that folding.", "The remaining notes are on the crystal's structure and ground state.", "The gap in r²SCAN is typically 20 to 30% too narrow, by our tests."], "caution": "Some of these results are doubtful; see the notes after them.", "structure": {"cell": {"a": 5.58, "b": 5.642, "c": 7.872, "alpha": 89.85, "beta": 88.84, "gamma": 89.77}, "sites": [["Al", "1a", 0, 0, 0], ["Al", "1a", 0.0009, 0.4875, 0.0002], ["Al", "1a", 0.0145, 0.2455, 0.6168], ["Al", "1a", 0.0311, 0.7396, 0.3555], ["Al", "1a", 0.2668, 0.2421, 0.2382], ["Al", "1a", 0.2721, 0.7498, 0.7372], ["Al", "1a", 0.5007, 0.745, 0.1191], ["Al", "1a", 0.5196, 0.236, 0.8568], ["Al", "1a", 0.5343, 0.002, 0.4844], ["Al", "1a", 0.5328, 0.4884, 0.4743], ["Al", "1a", 0.7596, 0.7499, 0.738], ["O", "1a", 0.0163, 0.9745, 0.7453], ["O", "1a", 0.0171, 0.5157, 0.7461], ["O", "1a", 0.035, 0.4869, 0.2278], ["O", "1a", 0.0365, 0.9951, 0.2283], ["O", "1a", 0.242, 0.7405, 0.978], ["O", "1a", 0.2484, 0.2436, 0.9927], ["O", "1a", 0.2812, 0.2465, 0.4818], ["O", "1a", 0.283, 0.7342, 0.4968], ["O", "1a", 0.497, 0.4889, 0.245], ["O", "1a", 0.4975, 0.9958, 0.2508], ["O", "1a", 0.5161, 0.5079, 0.7297], ["O", "1a", 0.7531, 0.2488, 0.4987], ["O", "1a", 0.7619, 0.7383, 0.4896], ["O", "1a", 0.7754, 0.7425, 0.9853], ["O", "1a", 0.7877, 0.2458, 0.972], ["N", "1a", 0.5149, 0.9737, 0.727]], "relaxed_in": "r²SCAN", "starting_structure": "a calculated one from the Materials Project"}, "values": {"host_band_gap_eV": 5.96, "stable_charges": null, "transition_levels": [{"charges": "+1/0", "above_valence_band_eV": 0.22, "below_conduction_band_eV": 5.73}, {"charges": "0/-1", "above_valence_band_eV": null, "below_conduction_band_eV": null}, {"charges": "-1/-2", "above_valence_band_eV": null, "below_conduction_band_eV": null}, {"charges": "-2/-3", "above_valence_band_eV": 4.18, "below_conduction_band_eV": 1.77}], "formation_energy_with_fermi_level_at_valence_band_top_eV": {"+1": 7.38, "0": 7.61, "-1": null, "-2": 10.94, "-3": 15.12}, "formation_energy_with_fermi_level_in_mid_gap_eV": 4.98, "growth_for_these_energies": {"favours_the_defect": "most", "chemical_potentials_from_elements_at_0_K_eV": {"Al": -2.23}, "in_equilibrium_with": ["the phases into which the crystal would decompose, in its place", "N₂ gas at 1000 K and 1 bar", "solid AlN from the Materials Project"]}, "opposite_growth": {"chemical_potentials_from_elements_at_0_K_eV": {"Al": 0.0}, "in_equilibrium_with": ["the phases into which the crystal would decompose, in its place", "elemental Al"], "adds_to_formation_energy_eV": 2.23}, "unpaired_electrons": {"+1": 0, "0": 1, "-1": 0, "-2": 1, "-3": 0}}, "ground_state": {"method": "r²SCAN", "program": "our DFT code", "energy_above_hull_meV_per_atom": 53, "magnetic_order": "none"}, "notes_on_the_results": {"notes": ["Charges from +1 to −3 were calculated, in a supercell of 108 atoms whose images lie 11.1 Å apart. There, at one mean-value k-point, away from Γ, VASP relaxed 49 defect structures with PBEsol, and then, with r²SCAN, the best at each charge that the defect held. A relaxation stops, often at its first step in the second functional, once it is predicted to gain under 4 meV more in the first or 8 meV in the second, and that gain is counted. One that runs out of steps may have up to 50 meV left. The size correction (after Kumagai and Oba) uses a static permittivity of 8.5 to 9.1 by axis. Of three sites it is on the one that is lowest at a charge of −3, by 0.19 and 0.21 eV in PBEsol. Its other charges were started only there, and on another site its levels may differ. Of the eleven sites that Al has, only three were calculated.", "Aligned by the mean electrostatic potential, HSE06's valence-band top lies 0.82 eV below r²SCAN's, and its conduction-band bottom 0.07 eV above r²SCAN's, whose gap is 5.06 eV with the supercell's settings. Unless it is said below, a deep level stays put while those edges move, so its depth changes by that edge's shift.", "At a charge of −3, its nearest N (at first 1.86 Å away) moves about 0.15 Å outwards, and its 5 nearest O (at first 1.89 to 1.95 Å away) move about 0.15 Å outwards. At a charge of −2, with one unpaired electron and 76% of the atoms' spin on one N, its nearest N (at first 1.86 Å away) moves about 0.15 Å outwards, and its 5 nearest O (at first 1.89 to 1.95 Å away) move about 0.15 Å outwards. At a charge of 0, with one unpaired electron and 71% of the atoms' spin on one N, its nearest N (at first 1.86 Å away) moves about 0.15 Å inwards, and its 5 nearest O (at first 1.89 to 1.95 Å away) move by up to 0.2 Å outwards and 0.2 Å inwards, and one N and one O have formed a bond of 1.40 Å. At a charge of +1, one N atom nearby moves 1.1 Å, and then has 2 O at 1.49 to 1.52 Å.", "At a charge of −1 it or the atoms near it can rearrange, but the best such structure that was found misses being stable by 0.11 eV where it comes nearest: its nearest N (at first 1.86 Å away) moves about 0.5 Å outwards, and its 5 nearest O (at first 1.89 to 1.95 Å away) move about 0.1 Å outwards.", "These energies put the crystal 53 meV per atom above its competing phases of other formulas, so it is taken as level with them, which narrows the chemical potentials' range or fixes them.", "The following capture's numbers are only for information, and aren't settled, since the energy of one of its two charges isn't. At a charge of 0 the defect can capture an electron from the conduction-band bottom, which frees 4.17 eV. The atoms then move, by 6.7 amu^½ Å in mass-weighted distance, and give 1.96 eV to phonons, so the emission peaks at 2.21 eV. Of that relaxation, 0.39 eV is the correction for the cell's size, mostly for the ions' polarisation beyond it. The motion and its forces are only those within the cell. By the forces that set off that motion, the phonons' mean energy is 84 meV, and so the Huang–Rhys factor is 23. That makes the band 0.96 eV wide at half its height in the cold, and 0.99 eV at 300 K. The two states' parabolas cross 0.62 eV up, which is the classical barrier to capture without light. Any error in HSE06's gap passes into these energies. This capture is at the level (0/−1), 1.78 eV above the valence-band top and 4.17 eV below the conduction-band bottom. That isn't among the levels above, since the state at a charge of −1 misses being stable by 0.11 eV where it comes nearest. In that state, its nearest N (at first 1.86 Å away) moves about 0.5 Å outwards, and its 5 nearest O (at first 1.89 to 1.95 Å away) move about 0.1 Å outwards.", "The closed shell at a charge of −1 came out unstable beside a stable open one, from whose structure it wasn't started. So a lower form or spin of it may have been missed, and its energy and levels aren't settled. With the Fermi level at the valence-band top, N on Al's site and a distant vacancy of N together cost 4.6 eV less, so there this vacancy may turn into such a pair. A separate search, for the crystal's neutral vacancies, which our DFT code relaxed from a learned potential's guesses, found this defect lower, with a formation energy at the valence-band top of 6.82 eV at a charge of 0, though perhaps on another site. So a stable charge or a level may be missing or wrong here.", "These numbers aren't settled, and are only for information. The charges that came out stable are +1, 0, −2 and −3. With the Fermi level at the valence-band top, the formation energy came out at 9.38 eV at a charge of −1. Counted from the valence-band top, the runs put the level (0/−2) at 1.67 eV.", "N₂ and O₂ are taken as no richer than at 1000 K and 1 bar, and all else is at 0 K. With the Fermi level less than 0.91 eV below the conduction-band bottom its energy is below zero, so it would form until it had pushed the Fermi level back. No growth is in equilibrium with so unstable a crystal. Its own atoms' chemical potentials are on average 0.05 eV higher than those that are used, and one element's may be many times that, which would shift the formation energies, but not the levels.", "The size correction reaches 2.6 eV, so the energy at a charge of −3 is less sure. The level (+1/0) lies inside r²SCAN's own valence band, and would leave the gap if it moved with that edge to HSE06's. By this method, the last hole at a charge of +1 is bound hardly more deeply, if at all, than one that traps itself in the perfect crystal, which gains 1.19 eV with its self-interaction avoided. So it may belong or pass to the host, and that charge may not be stable. Only the nearest neighbours are listed, so longer bonds may be left out. HSE06 often makes so wide a gap too narrow, by a few tenths of an eV or, in the widest, by over 2 eV, so levels may lie further from one edge or both than is given, and one just inside the true gap may be missed. The edges' error also passes into the formation energies of charged states, and of those with a shallow or localised carrier."], "on_the_method": {"known_error": "This sort of defect wasn't checked systematically, but donors' levels deeper than 0.1 eV were 0.4 eV from measured ones on average, and anion vacancies' 0.6 eV; formation energies were 0.5 eV off for Schottky and Frenkel pairs, nearly all in halides, and a like calculation of neutral oxygen vacancies was 0.8 eV off."}}, "run_times": {"this_property": ["Our DFT code, r²SCAN single point (27 atoms, 36 k-points): 31 s on 4 vCPUs (Intel Xeon Platinum 8375C).", "Our DFT code, HSE06 single point with band energies (27 atoms, 24 k-points, bands at 1 k-point): 1.7 min on 16 vCPUs (AMD EPYC).", "Our DFT code, r²SCAN single point with band energies (27 atoms, 72 k-points, bands at 4 k-points): 13 s on 16 vCPUs (AMD EPYC).", "Our DFT code, r²SCAN DFPT Γ-point phonons, permittivity and Born charges with their ground state (27 atoms, 36 k-points, further k-points of its own for the field's response): 62 s on 16 vCPUs (AMD EPYC).", "pydefect, finite-size charge corrections, 53 runs: 1 to 3 s each on 4 vCPUs, summing to 1.9 min.", "Its runs, timed or not, include those on the perfect crystal, and any on an element, but not those behind its hull of competing phases."]}}